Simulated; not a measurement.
{"formula": "C10H10Cl2Cr2N2O6", "space_group": "P2_1/c", "property": "relaxed structure and formation energy", "method": {"name": "r²SCAN+rVV10", "program": "dft", "known_error": "On molecular and organic crystals with hydrogen in our tests, none with a Hubbard U, it put 14 formation energies 0.1 eV per atom below their measured enthalpies, and made volumes 5% too small, on average. Its competing phases and elements may have used any of our builds. Put on one zero, their energies agreed within 0.13 meV per atom in nine of ten, but about one magnetic run in fifty ended in another state."}, "notes": ["The hull is built from a list of measured and predicted phases of these elements, in the same method. Most of those were relaxed by a learned potential and then loosely by DFT, which in a few left the potential's cell as it was.", "In our tests the cohesive energies of 22 transition metals missed by 0.4 eV per atom on average, and a compound carries its elements' errors in proportion.", "The formation energy leaves out zero-point energy, which matters with so much hydrogen, and in our tests those of compounds rich in N–H bonds lay 0.06 to 0.19 eV per atom below their measured enthalpies.", "The cohesive energy is relative to free atoms, and not to free molecules.", "An organic compound can lie far above the hull and still keep, since its bonds change only over high barriers.", "The groups are judged by their atoms' distances, and leave out bonds to metals.", "A label such as H1 counts that element's sites, in the structure's order.", "Our list of phases has no other structure of this formula, so none was compared.", "In a crystal of molecules, the gap in r²SCAN+rVV10 was typically 35 to 45% narrower than by G₀W₀ in our tests."], "structure": {"cell": {"a": 5.444, "b": 11.476, "c": 12.189, "beta": 109.87}, "sites": [["N", "4e", 0.0548, 0.2027, 0.4543], ["H", "4e", 0.0653, 0.1155, 0.4376], ["H", "4e", 0.1551, 0.6683, 0.9374], ["H", "4e", 0.2045, 0.6221, 0.398], ["H", "4e", 0.2448, 0.0454, 0.8776], ["H", "4e", 0.2675, 0.2579, 0.8481], ["Cr", "4e", 0.4604, 0.5169, 0.8067], ["C", "4e", 0.0135, 0.0632, 0.9916], ["C", "4e", 0.0741, 0.737, 0.9752], ["C", "4e", 0.0984, 0.6461, 0.4553], ["C", "4e", 0.1519, 0.1037, 0.9212], ["C", "4e", 0.1688, 0.2214, 0.9036], ["O", "4e", 0.1887, 0.0289, 0.3145], ["O", "4e", 0.2997, 0.5139, 0.0782], ["O", "4e", 0.5056, 0.033, 0.1928], ["Cl", "4e", 0.4454, 0.7059, 0.7906]], "relaxed_in": "r²SCAN+rVV10", "before_relaxation": {"source": "a measured one from the Crystallography Open Database", "space_group": "P2_1/c", "cell": {"a": 5.707, "b": 11.586, "c": 12.364, "beta": 108.39}, "sites": [["N", "4e", 0.0535, 0.2065, 0.4499], ["H", "4e", 0.0723, 0.1156, 0.4351], ["H", "4e", 0.1594, 0.6743, 0.9452], ["H", "4e", 0.1951, 0.6212, 0.4021], ["H", "4e", 0.2293, 0.0402, 0.8777], ["H", "4e", 0.2598, 0.2461, 0.8442], ["Cr", "4e", 0.4786, 0.5182, 0.8068], ["C", "4e", 0.0127, 0.0626, 0.9905], ["C", "4e", 0.0718, 0.739, 0.9823], ["C", "4e", 0.0951, 0.6463, 0.4593], ["C", "4e", 0.1425, 0.1016, 0.9186], ["C", "4e", 0.1599, 0.2168, 0.9001], ["O", "4e", 0.2343, 0.0345, 0.3258], ["O", "4e", 0.2749, 0.5096, 0.0923], ["O", "4e", 0.4918, 0.0233, 0.1858], ["Cl", "4e", 0.4455, 0.7064, 0.7974]]}}, "values": {"formation_energy_eV_per_atom": -0.549, "energy_above_hull_meV_per_atom": 341, "cohesive_energy_eV_per_atom": 4.84, "band_gap_eV": 2.81, "gap_is_direct": false, "least_direct_gap_eV": 2.83, "density_g_per_cm3": 1.99, "volume_Å3_per_atom": 11.19, "magnetic_order": "none", "covalent_groups_of_non_metals_per_formula_unit": {"C10H10N2": 1}, "dimensions_of_bonding": 0, "is_polar": false, "nearest_neighbours_Å": {"N–H": 1.03, "H–C": 1.08, "C–C": 1.38, "Cr–O": 1.6, "Cr–Cl": 2.18}, "neighbours": {"N": "1 H at 1.03 Å and 2 C at 1.34 Å (C–N–C 122°)", "H1": "1 N at 1.03 Å, facing 1 O at 2.09 Å (N–H···O 131°)", "H2, H3, H4 and H5": "1 C at 1.08 Å", "Cr": "3 O at 1.60 Å and 1 Cl at 2.18 Å [CrO₃Cl tetrahedron]", "C1": "3 C (2 at 1.40 and 1 at 1.48 Å)", "C2 and C5": "1 H at 1.08 Å, 1 N at 1.34 Å and 1 C at 1.38 Å (N–C–C 120°)", "C3 and C4": "1 H at 1.08 Å and 2 C at 1.38 to 1.40 Å (C–C–C 120°)", "O1, O2 and O3": "1 Cr at 1.60 Å", "Cl": "1 Cr at 2.18 Å"}, "lowest_mixture_of_other_formulas": [{"formula": "NH4Cl", "space_group": "P-43m", "share_of_atoms": 0.375, "formation_energy_eV_per_atom": -0.706, "structure_is_from": "the Materials Project"}, {"formula": "C", "share_of_atoms": 0.281}, {"formula": "CrO(OH)", "space_group": "Pmn2_1", "share_of_atoms": 0.25, "formation_energy_eV_per_atom": -1.982, "structure_is_from": "the Materials Project"}, {"formula": "CO2", "space_group": "Pa-3", "share_of_atoms": 0.094, "formation_energy_eV_per_atom": -1.384, "structure_is_from": "the Materials Project"}], "energy_above_that_mixture_meV_per_atom": 341}, "measured": ["Measured at 293 K: a = 5.707 Å, b = 11.586 Å, c = 12.364 Å and β = 108.39° (Acta Crystallographica C, 1996; COD 2005014). The relaxed volume is 7.7% smaller. In the measured cell, the relaxed fractional coordinates put every atom within 0.27 Å of its measured place."], "notes_on_the_results": {"notes": ["DFT reaches this structure both by itself and after a learned potential has taken the relaxation's first steps. No distortion of lower symmetry was looked for, except any that an order of spins or orbitals brings, so the crystal may be unstable against one.", "Its volume ends 8% smaller than in the measured structure from which it began. The calculation leaves out thermal and zero-point expansion.", "The strongest bonds, judged by their lengths, form separate C₁₀H₁₀N₂ and CrClO₃ groups, and the shortest contact between those is H–O at 2.05 Å. Between atoms other than H it is N–O at 2.84 Å.", "The formation energy is relative to N₂ molecules, H₂ molecules, antiferromagnetic bcc Cr, graphite, O₂ molecules and Cl₂ molecules.", "No moments survive from a start with parallel spins.", "The band gap is indirect, from the zone-boundary point k = (0.5, 0.5, −0.5) to the zone-boundary point k = (0.5, 0, 0). The least direct gap lies at the zone-boundary point k = (0.5, 0, 0). Here k is in the reciprocal axes of the conventional cell."]}, "run_times": {"relaxation_and_ground_state": ["The learned potential PET-OMat, first guess at the structure, which DFT may not use (64 atoms): 25 s on 4 vCPUs (Intel Xeon).", "r²SCAN+rVV10 single point, 2 runs (64 atoms, 12 k-points, spin-polarised): 30 to 66 s each on 16 vCPUs (Intel Xeon).", "r²SCAN+rVV10 relaxation, 5 runs (64 atoms): from 20 s (12 k-points, 2 steps) to 55 s (12 k-points, 12 steps) on 16 vCPUs (Intel Xeon), summing to 3.0 min.", "r²SCAN+rVV10 single point with band energies, 3 runs (64 atoms, 12 k-points): from 16 s (bands at 49 k-points) to 82 s (bands at 62 k-points) on 16 vCPUs, summing to 2.2 min.", "Together these used 1.8 vCPU-hours."]}}